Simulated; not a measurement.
{"formula": "Cs2NaPuF6", "space_group": "Fm-3m", "property": "Bader charges", "method": {"name": "r²SCAN+U (U = 1 eV on Pu), with Bader's analysis of the density", "program": "our DFT code", "known_error": "In our tests on over 100 crystals, our DFT code's and VASP's mean charges of an element differed by 0.01 e in the median, and by about 0.3 e at most, in perchlorates, where our DFT code's match a calculation with all the electrons."}, "notes": ["A Bader charge is not an oxidation state: in a salt it's usually smaller, and in an alloy it also counts how the atoms share the space.", "Our own script averages the atoms' charges, and gives any maximum of the density on a bond between two like atoms of a non-metal or metalloid to those atoms.", "The values leave out spin–orbit coupling.", "The remaining notes are on the crystal's structure and ground state.", "With spin–orbit coupling a gap in r²SCAN+U is usually too narrow, so it needn't be nearer the real one than the gap without.", "r²SCAN+U can choose the wrong magnetic order, or give one to a crystal that really has none."], "caution": "The crystal's structure or ground state is in some doubt; see the notes after the results.", "structure": {"cell": {"a": 9.188}, "sites": [["Cs", "8c", 0.25, 0.25, 0.25], ["Na", "4a", 0, 0, 0], ["Pu", "4b", 0.5, 0.5, 0.5], ["F", "24e", 0.2512, 0, 0]], "relaxed_in": "r²SCAN+U (U = 1 eV on Pu)", "starting_structure": "a calculated one from the Alexandria database"}, "values": {"mean_charges_e": {"Cs": 0.91, "Na": 0.91, "Pu": 2.25, "F": -0.83}, "mean_basin_volumes_Å3": {"Cs": 33.9, "Na": 8.1, "Pu": 18.2, "F": 16.6}}, "ground_state": {"method": "r²SCAN+U", "program": "our DFT code", "energy_above_hull_meV_per_atom": 8, "magnetic_order": "ferromagnetic", "kind_of_order_is_decided_in_this_method": false}, "notes_on_the_results": {"notes": ["The remaining notes are on the crystal's structure and ground state.", "The ground state's moments on plutonium are the spins alone, without the orbital moments that spin–orbit coupling brings. The real moments on plutonium, and their order, may be quite different, or they may vanish.", "The magnetic order is undecided, since the lowest states are too close to rank with confidence.", "An order of the f orbitals strains the crystal by up to 0.6% and shifts atoms by up to 0.02 Å, which is averaged out in the structure that is given."]}, "run_times": {"this_property": ["Our DFT code, r²SCAN+U single point with Bader charges (10 atoms, 6×6×6 k-mesh, spin-polarised): 49 s on 4 vCPUs (Intel Xeon)."]}}